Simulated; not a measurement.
{"material": "amorphous Ta₇₃Ti₂₇ oxide", "nominal_atomic_percent": {"O": 70.28, "Ta": 21.69, "Ti": 8.02}, "how_its_cells_were_made": "The learned potential PET-MAD-S 1.6 cooled 6 melts of about 101 atoms (starting temperature 4000 to 4400 K) at 88 to 96 K/ps, with its pressure corrected to DFT's, to 45% of their starting temperature, and then to 300 K in a few ps. VASP, in r²SCAN+rVV10 without spin, then relaxed each glass's atoms and volume at 0 K. Springs kept the hot anions from pairing. So fast a quench leaves more disorder than a real glass has, and the composition may really crystallise or unmix.", "cell": "Number 3 of 6. One cell's values scatter about the glass's.", "atoms_in_the_cell": {"O": 71, "Ta": 22, "Ti": 8}, "structure": {"method": "A learned potential's quench, last relaxed in r²SCAN+rVV10 by our DFT code.", "cubic_cell_side_angstrom": 11.12, "positions_angstrom": {"O": [[10.15, 7.9, 11.03], [3.27, 2.01, 10.18], [9.07, 9.97, 6.44], [4.25, 0.6, 7.56], [0.89, 7.25, 9.39], [10.65, 9.99, 9.25], [0.22, 8.65, 6.89], [4.75, 6.38, 5.02], [7.7, 10.8, 0.1], [9.85, 7.83, 4.39], [0.82, 3.07, 10.07], [5.48, 0.43, 10.05], [2.49, 1.88, 3.94], [0.13, 6.71, 2.05], [3.69, 8.36, 2.9], [6.2, 6.98, 3.19], [1.26, 2.77, 6.71], [9.49, 4.77, 3.53], [6.68, 0.06, 6.24], [0.55, 4.98, 7.74], [9.72, 4.36, 6.11], [10.13, 10.38, 1.01], [7.26, 2.81, 3.53], [8.68, 2.53, 10.82], [4.75, 4.07, 3.59], [6.94, 4.48, 5.4], [7.58, 7.68, 5.77], [9.76, 6.82, 7.38], [9.77, 2.27, 3.67], [1.53, 3.39, 1.73], [5.39, 1.08, 3.48], [2.61, 5.58, 2.98], [2.95, 10.46, 10.89], [6.74, 4.46, 1.58], [4.85, 4.61, 7.47], [8.47, 2.0, 6.03], [1.31, 10.96, 5.96], [4.79, 9.44, 9.26], [4.06, 4.58, 10.18], [0.92, 6.25, 5.62], [2.42, 10.67, 2.46], [9.84, 3.14, 8.52], [6.78, 5.81, 10.54], [5.09, 6.87, 8.69], [2.71, 7.1, 7.35], [6.22, 3.13, 9.62], [1.72, 5.33, 0.03], [2.97, 4.29, 5.31], [2.11, 8.16, 0.71], [10.53, 0.78, 7.56], [6.45, 8.18, 0.49], [4.74, 6.22, 1.32], [10.68, 1.87, 1.42], [5.15, 10.15, 1.22], [7.47, 5.01, 8.12], [0.14, 10.98, 3.65], [1.64, 0.77, 8.72], [3.88, 3.22, 1.53], [6.38, 1.6, 1.11], [7.86, 0.84, 8.71], [0.83, 3.93, 4.03], [2.57, 9.68, 8.2], [9.76, 5.28, 9.78], [10.18, 4.48, 1.05], [3.67, 10.76, 4.94], [8.18, 0.07, 2.87], [5.03, 8.67, 6.34], [8.45, 6.87, 1.88], [5.02, 2.53, 5.73], [7.83, 9.02, 9.49], [6.22, 9.56, 3.86]], "Ta": [[5.9, 3.01, 2.31], [0.83, 6.97, 0.21], [2.71, 3.59, 11.07], [6.32, 10.91, 2.57], [10.79, 3.48, 2.5], [10.01, 0.45, 2.48], [0.44, 2.26, 8.23], [5.03, 4.47, 5.66], [6.7, 6.43, 1.24], [0.83, 6.87, 7.55], [2.77, 3.67, 3.28], [5.69, 5.03, 9.2], [9.46, 9.51, 10.53], [9.29, 5.01, 7.92], [4.17, 6.62, 3.06], [7.08, 1.65, 10.28], [0.79, 10.36, 7.6], [8.52, 3.46, 4.85], [4.96, 0.68, 5.85], [6.32, 9.65, 10.47], [3.54, 0.23, 9.38], [4.11, 8.24, 7.87]], "Ti": [[10.1, 3.66, 10.52], [9.36, 8.23, 6.07], [1.15, 4.51, 5.81], [9.79, 6.59, 3.03], [8.35, 0.46, 6.99], [3.23, 9.58, 1.41], [2.04, 0.16, 4.21], [6.1, 7.99, 4.88]]}}, "density": {"method": "The volume that VASP's r²SCAN+rVV10 gave after the learned potential's quench.", "known_error": "It was 4% from the measured density (root mean square) in 45 oxide glasses and dense films.", "g_per_cm3": 6.64}, "thermal_conductivity": {"method": "Calculated by the harmonic theory of Allen and Feldman, in r²SCAN+rVV10 without spin, by our plane-wave PAW DFT code. That relaxed the cell's atoms again at its volume, to 0.003 eV/Å, and found its force constants by perturbation theory, at 500 eV and Γ. They were interpolated to 4×4×4 wavevectors, with the long-ranged forces of the Born charges. A mode's diffusivity sums its couplings to the others by the heat flux, and we gave that sum's delta function a Gaussian's standard deviation of 1.1 meV, which is four spacings of the lower half of the modes. The modes have Bose–Einstein statistics, and the structure is frozen at every temperature. Anharmonicity, the long free paths of sound waves, any electrons' heat and a film's interfaces are left out.", "known_error": "It usually reads low, and it failed its check on films. For about 55 bulk oxide glasses at room temperature, it gave a median 0.8 of the measured value, and 0.65 to 1.1 for eight in ten. About a quarter of those were measured as diffusivities, which we multiplied by our own heat capacities. For 19 oxide and nitride films the median was 0.8 too, but that range was 0.5 to 1.6, and it predicted the changes between one laboratory's films no better than assuming none. In–Zn and In–Ga–Zn oxides read 0.45 to 0.75, and no oxide of Hf or Zr could be checked. Other temperatures are nearly unchecked, and the cold values can be much lower still, as Si₃N₄'s was at 100 K.", "at_300_k_w_per_m_k": 0.786, "along_x_y_and_z_at_300_k_w_per_m_k": [0.766, 0.792, 0.801], "by_temperature_w_per_m_k": {"100 K": 0.398, "150 K": 0.547, "200 K": 0.652, "250 K": 0.729, "300 K": 0.786, "400 K": 0.864, "500 K": 0.91, "600 K": 0.939}}, "dielectric_response": {"method": "Perturbation theory in r²SCAN+rVV10 by our DFT code, on a shifted 2×2×2 mesh, with the ions' part from the harmonic modes at Γ. One soft mode can dominate that part in a cell.", "known_error": "These weren't themselves checked against measurements. In 356 oxide cells both constants were a median 2% above those of a method in VASP, whose static constant erred by about 25% against measured oxides. That one was 1.6 to 1.8 times too high for five of nine films with much La or Zr, and only 0.4 to 0.6 of the four highest measured constants, those of Nb₂O₅, SrTa₂O₆, LaLuO₃ and a bismuth borate.", "electronic_dielectric_constant": 4.55, "static_dielectric_constant": 21.3, "mean_born_charges_e": {"O": -2.6, "Ta": 6.4, "Ti": 5.45}}, "run_times": ["r²SCAN+rVV10 relaxation, perturbation theory with a field and Allen–Feldman sums in our DFT code (101 atoms): 547 s on 16 vCPUs (AMD EPYC)."]}